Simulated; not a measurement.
{"formula": "Ti3In", "space_group": "Pm-3n", "property": "orbital make-up of the electronic states", "method": {"name": "r²SCAN, with Löwdin's projections of the states", "program": "our DFT code", "known_error": "In our tests on 61 crystals, our DFT code and VASP agreed within 0.05 eV on a centre and 1 point on a share nine times in ten, but another choice of orbitals often changes a share by 10 to 60% of itself, and typically moves a centre by 0.1 eV, or by 0.3 for an early metal's d and 0.7 for a metal's p."}, "notes": ["Our DFT code projects the states on free atoms' orbitals, made orthogonal by Löwdin's method, and our own script averages over energy, so counts and shares are approximate.", "A shell's centre is the mean energy of the middle 80% of its filled states, over all its element's atoms, and its marks are the means around their 10% and 90% points. Its count includes its share of the bonds, so a formally empty shell has one too.", "Energies are from the Fermi level, and states are counted down to −17 eV. A shell may have gaps between its marks, so its centre is a mean and needn't be a level. Weight in a distant band can pull a mark far out, and the centre too.", "Densities of states are of both spins, and are converged to about 5%, except beside narrow peaks and in dips. Those at the Fermi level are averaged over about 0.1 eV, so beside a steep edge they take in its tail.", "The rest of the states lies in shells that aren't named, such as most elements' outer s, or in no orbital, as between the atoms. Most metals' empty p shells aren't projected on, so their neighbours' counts and shares take in part of that weight.", "These states are calculated without spin–orbit coupling, which would split In 5p.", "The remaining notes are on the crystal's structure and ground state.", "r²SCAN can give a metal moments that are too large, or that the real one lacks, and can choose the wrong order."], "caution": "The crystal's structure or ground state is in some doubt; see the notes after the results.", "structure": {"cell": {"a": 5.248}, "sites": [["Ti", "6c", 0.25, 0, 0.5], ["In", "2a", 0, 0, 0]], "relaxed_in": "r²SCAN", "starting_structure": "a calculated one from the Alexandria database"}, "values": {"filled_shells": {"Ti 3d": {"electrons_per_atom": 2.9, "centre_eV": -1.23, "lower_mark_eV": -3.1, "upper_mark_eV": -0.3}, "In 5s": {"electrons_per_atom": 1.2, "centre_eV": -6.43, "lower_mark_eV": -7.5, "upper_mark_eV": -3.9}, "In 5p": {"electrons_per_atom": 2.9, "centre_eV": -2.45, "lower_mark_eV": -4.1, "upper_mark_eV": -0.9}}, "states_at_the_fermi_level_per_eV_per_atom": 1.12, "mean_states_per_eV_per_atom_in_ranges_from_the_fermi_level": {"−1.5 to 0 eV": 1.2, "−0.3 to 0 eV": 0.71, "0 to 0.3 eV": 1.46, "0 to 1.5 eV": 1.06}, "shares_at_the_fermi_level_percent": {"Ti 3d": 86, "In 5p": 6, "the rest": 7}, "states_at_the_fermi_level_per_eV_per_atom_of_its_element": {"Ti 3d": 1.3, "In 5s": 0.015, "In 5p": 0.29}}, "ground_state": {"method": "r²SCAN", "program": "our DFT code", "energy_above_hull_meV_per_atom": 18, "magnetic_order": "antiferromagnetic", "kind_of_order_is_decided_in_this_method": false}, "notes_on_the_results": {"notes": ["Within 1.5 eV of the Fermi level the density of states, per eV and atom and averaged over about 0.1 eV, is highest (1.73) at −1.25 eV. It stays above half of that from −1.78 to −0.28 eV, which reaches beyond those 1.5 eV. Within 1.5 eV of the Fermi level it is lowest (0.47) at +1.00 eV.", "The remaining notes are on the crystal's structure and ground state.", "The crystal lies 18 meV per atom above another structure of this formula, one from the Materials Project in space group I4/mmm.", "The magnetic order is undecided, since the lowest states are too close to rank with confidence.", "In its magnetic order, a distortion shifts atoms by up to 0.01 Å, which is averaged out in the structure that is given."]}, "run_times": {"this_property": ["Our DFT code, r²SCAN single point with density of states (16 atoms, 175 k-points, 1,053-point k-mesh for the density of states, spin-polarised): 59 s on 16 vCPUs (Intel Xeon)."]}}